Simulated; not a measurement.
{"formula": "MnFe2Se4", "space_group": "C2/m", "property": "magnetic ground state among collinear orders", "method": {"name": "r²SCAN", "program": "dft", "known_error": "On metals of V to Ni other than oxides and halides in our tests, it told rightly whether a magnet has a net moment or is an antiferromagnet in 82 of 96, made strong magnets' net moments 14% too large on average, and gave moments to 13 of 22 that have no magnetic order. Its competing phases and elements may have used any of our builds. Put on one zero, their energies agreed within 0.13 meV per atom in nine of ten, but about one magnetic run in fifty ended in another state."}, "notes": ["The moments are spins alone, and a site's is that within a sphere whose radius is about 0.4 of its atom's shortest bond.", "A label such as Se2 counts that element's sites, in the structure's order.", "Plain r²SCAN's moments in the antiferromagnetic metals that we tested were about right where the measured ones are large, but 1 to 2 μB too high where those are about 2 μB or less. Plain r²SCAN also gives moments, small or large, to many metals that have no magnetic order."], "caution": "Some of these results are doubtful; see the notes after them.", "values": {"magnetic_order": "antiferromagnetic", "kind_of_order_is_decided_in_this_method": true, "net_moment_μB_per_formula_unit": 0.0, "site_moments_μB": {"Mn": [4.07, -4.07], "Fe": [3.37, -3.37], "Se2": [0.12, -0.12]}, "list_of_orders_from_another_structure_or_filling": [{"order": "the ground state's order (spins opposed in all of the Fe–Mn pairs at 2.85 Å, all of the Fe–Fe pairs at 3.04 Å and all at 4.92 Å)", "energy_meV_per_magnetic_atom": -260}, {"order": "spins opposed in all of the Fe–Mn pairs at 2.85 Å, all of the Fe–Fe pairs at 3.04 Å and none at 4.92 Å", "energy_meV_per_magnetic_atom": -258}, {"order": "spins opposed in all of the Fe–Mn pairs at 2.85 Å, half of the Fe–Fe pairs at 3.04 Å and half at 4.92 Å", "energy_meV_per_magnetic_atom": -190}, {"order": "Fe opposed to Mn (spins opposed in all of the Fe–Mn pairs at 2.85 Å, none of the Fe–Fe pairs at 3.04 Å and none at 4.92 Å)", "energy_meV_per_magnetic_atom": -166}, {"order": "parallel spins", "energy_meV_per_magnetic_atom": 0}]}, "structure": {"cell": {"a": 13.707, "b": 3.466, "c": 7.02, "beta": 116.25}, "sites": [["Mn", "2a", 0, 0, 0], ["Fe", "4i", 0.2302, 0, 0.157], ["Se", "4i", 0.127, 0, 0.7799], ["Se", "4i", 0.3703, 0, 0.7329]], "relaxed_in": "r²SCAN", "starting_structure": "a calculated one from the Alexandria database"}, "ground_state": {"method": "r²SCAN", "program": "dft", "energy_above_hull_meV_per_atom": 81}, "notes_on_the_results": {"notes": ["By their coarse meshes of k-points, the list's energies can be several meV off.", "The runs in the list of orders had another structure, spin state or filling of the orbitals than the ground state, so their energies don't measure the coupling of its spins.", "Spins are opposed in all of the Fe–Mn pairs at 2.85 Å and in all of the Fe–Fe pairs at 3.04 Å. The spins form alternating (210) layers, 1.5 Å apart.", "This is the lowest state found from 33 collinear starts. The list's distances and energies, per Mn or Fe atom, are from rougher runs with fewer k-points, on one structure close to the final one. With the two compared states relaxed and with the full k-points, this state lies 150 meV per Mn or Fe atom below parallel spins. The list leaves out further states, from −169 up.", "Parallel spins gain 102 meV per Mn or Fe atom when they are relaxed from the opposed order's symmetrised structure and larger moments. That shifts atoms by up to 0.45 Å, and the gain includes any tilts or other moves that come with it. The comparison of the orders is with that state.", "The ground state's bands, in r²SCAN, touch or overlap only slightly, and that functional can close a real gap."]}}